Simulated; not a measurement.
{"formula": "ScMg4Cu5", "space_group": "P4/mmm", "property": "relaxed structure and formation energy", "method": {"name": "r²SCAN", "program": "dft", "known_error": "On alloys and other crystals with few anions or none in our tests, it missed measured formation enthalpies by 0.05 eV per atom and volumes by 1.5% on average. Its competing phases and elements may have used any of our builds. Put on one zero, their energies agreed within 0.13 meV per atom in nine of ten, but about one magnetic run in fifty ended in another state."}, "notes": ["A learned potential took the relaxation's first steps, and DFT finished it. No distortion of lower symmetry was looked for, except any that an order of spins or orbitals brings, so the crystal may be unstable against one.", "The hull is built from a list of measured and predicted phases of these elements, in the same method. Most of those were relaxed by a learned potential and then loosely by DFT, which in a few left the potential's cell as it was.", "In our tests the cohesive energies of 22 transition metals missed by 0.4 eV per atom on average, and a compound carries its elements' errors in proportion.", "The states at the Fermi level are averaged over about 0.1 eV.", "A label such as Mg1 counts that element's sites, in the structure's order.", "The formation energy is relative to hcp Sc (ferromagnetic in r²SCAN, unlike the real metal; the moments lower that metal by about 40 meV per Sc atom), hcp Mg and fcc Cu.", "Our list of phases has no other structure of this formula, so none was compared."], "structure": {"cell": {"a": 3.143, "c": 15.789}, "sites": [["Sc", "1a", 0, 0, 0], ["Mg", "2g", 0, 0, 0.2051], ["Mg", "2g", 0, 0, 0.4024], ["Cu", "1d", 0.5, 0.5, 0.5], ["Cu", "2h", 0.5, 0.5, 0.1049], ["Cu", "2h", 0.5, 0.5, 0.306]], "relaxed_in": "r²SCAN", "before_relaxation": {"source": "a calculated one from the Alexandria database", "space_group": "P4/mmm", "cell": {"a": 3.199, "c": 15.664}, "sites": [["Sc", "1a", 0, 0, 0], ["Mg", "2g", 0, 0, 0.2045], ["Mg", "2g", 0, 0, 0.4021], ["Cu", "1d", 0.5, 0.5, 0.5], ["Cu", "2h", 0.5, 0.5, 0.1043], ["Cu", "2h", 0.5, 0.5, 0.305]]}}, "values": {"formation_energy_eV_per_atom": -0.1, "energy_above_hull_meV_per_atom": 65, "cohesive_energy_eV_per_atom": 3.13, "band_gap_eV": 0.0, "states_at_fermi_level_per_eV_per_atom": 0.37, "unenhanced_sommerfeld_coefficient_mJ_per_K2_per_mol_of_atoms": 0.88, "density_g_per_cm3": 4.89, "volume_Å3_per_atom": 15.6, "magnetic_order": "none", "dimensions_of_bonding": 3, "is_polar": false, "nearest_neighbours_Å": {"Mg–Cu": 2.69, "Sc–Cu": 2.77}, "neighbours": {"Sc": "8 Cu at 2.77 Å, 4 Sc at 3.14 Å and 2 Mg at 3.24 Å", "Mg1": "8 Cu at 2.73 Å, 5 Mg (1 at 3.11 and 4 at 3.14 Å) and 1 Sc at 3.24 Å", "Mg2": "8 Cu (4 at 2.69 and 4 at 2.71 Å) and 6 Mg (1 at 3.08, 1 at 3.11 and 4 at 3.14 Å)", "Cu1": "8 Mg at 2.71 Å and 6 Cu (2 at 3.06 and 4 at 3.14 Å)", "Cu2": "4 Mg at 2.73 Å, 4 Sc at 2.77 Å and 5 Cu (4 at 3.14 and 1 at 3.18 Å)", "Cu3": "8 Mg (4 at 2.69 and 4 at 2.73 Å) and 6 Cu (1 at 3.06, 4 at 3.14 and 1 at 3.18 Å)"}, "lowest_mixture_of_other_formulas": [{"formula": "ScMgCu4", "space_group": "F-43m", "share_of_atoms": 0.533, "formation_energy_eV_per_atom": -0.226, "structure_is_by_analogy": true}, {"formula": "Mg2Cu", "space_group": "Fddd", "share_of_atoms": 0.4, "formation_energy_eV_per_atom": -0.095, "structure_is_from": "the Materials Project"}, {"formula": "ScMg4Cu", "space_group": "Cmmm", "share_of_atoms": 0.067, "formation_energy_eV_per_atom": -0.1, "structure_is_by_analogy": true}], "energy_above_that_mixture_meV_per_atom": 65}, "notes_on_the_results": {"notes": ["No lower state came from starting with parallel or opposed spins."]}, "run_times": {"relaxation_and_ground_state": ["The learned potential PET-MAD, first guess at the structure, which DFT may not use (10 atoms): 14 s on 4 vCPUs (AMD EPYC).", "r²SCAN single point, 6 runs (10 atoms): from 9 s (256 k-points, light settings) to 20 s (576 k-points) on 4 vCPUs, summing to 92 s.", "r²SCAN single point, 4 runs (20 atoms, 128 k-points, spin-polarised, light settings): 7 to 17 s each on 16 vCPUs, summing to 53 s.", "r²SCAN relaxation (10 atoms, 288 k-points, 5 steps): 17 s on 16 vCPUs (AMD EPYC).", "r²SCAN single point with band energies (10 atoms, 324 k-points, bands at 162 k-points): 11 s on 16 vCPUs (AMD EPYC).", "Together these used 29 vCPU-minutes."]}}